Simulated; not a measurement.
{"formula": "AgAuTeS3", "space_group": "P2_1/m", "property": "electronic permittivity and Born charges", "method": {"name": "HSE06 perturbation theory, with the ions held, on the structure from r²SCAN", "program": "dft", "known_error": "In our tests of HSE06 on 19 crystals without moments, the electronic permittivity was typically 2% from the measured one, and at worst 35% too low."}, "notes": ["HSE06, or a U, can also open a gap in a crystal that is really a metal, and an insulator's response then doesn't apply to it.", "The indices and the reflectance, at normal incidence, hold well below the gap and above the vibrations, and the polarisability is by Clausius and Mossotti's relation. A single permittivity is a mean over directions, and the single index and the reflectance follow from the mean electronic permittivity. The principal indices are listed lowest first, and the birefringence is their spread.", "Tensors have x along a and y in the plane of a and b, and a Born tensor is that of the atom at its site's listed position, with a row for each direction of the field. An element's sites are numbered in the structure's order.", "The structure's stability wasn't tested in HSE06.", "The remaining notes are on the crystal's structure and ground state.", "The ground state's two gaps alone don't show whether spin–orbit coupling has inverted the bands.", "r²SCAN puts Cu's and Ag's filled d levels too high, so such a compound's gap is typically 0.6 to 1.1 eV too narrow, and can close."], "caution": "Some of these results are doubtful; see the notes after them.", "values": {"electronic_permittivity": 9.32, "refractive_index": 3.05, "principal_refractive_indices": [2.593, 3.239, 3.276], "birefringence": 0.683, "reflectance_below_the_gap": 0.256, "electronic_polarisability_Å3_per_formula_unit": 24.6, "electronic_permittivity_tensor": [[7.39, 0, 1.49], [0, 10.5, 0], [1.49, 0, 10.1]], "born_charges_e": [{"site": "Ag", "mean": 1.17, "tensor": [[1.15, 0, 0.22], [0, 1.38, 0], [0.42, 0, 0.97]]}, {"site": "Au", "mean": 0.62, "tensor": [[0.14, 0.09, 0.53], [0.22, 0.54, 0.09], [0.01, -0.62, 1.19]]}, {"site": "Te", "mean": 1.26, "tensor": [[1.45, 0, -0.11], [0, 1.71, 0], [-0.18, 0, 0.62]]}, {"site": "S1", "mean": -1.1, "tensor": [[-0.72, 0, 0.06], [0, -2.43, 0], [0.03, 0, -0.15]]}, {"site": "S2", "mean": -0.97, "tensor": [[-1.01, 0.64, -0.35], [0.71, -0.6, -0.32], [-0.14, 0.53, -1.31]]}]}, "structure": {"cell": {"a": 4.466, "b": 7.578, "c": 8.287, "beta": 91.45}, "sites": [["Ag", "2e", 0.4898, 0.25, 0.6587], ["Au", "2a", 0, 0, 0], ["Te", "2e", 0.4426, 0.25, 0.3301], ["S", "2e", 0.2968, 0.25, 0.9411], ["S", "4f", 0.0979, 0.0067, 0.2849]], "relaxed_in": "r²SCAN", "starting_structure": "a calculated one, made by putting other elements into a structure from the Materials Project or the Crystallography Open Database and relaxing it with the learned potential PET-OMat"}, "ground_state": {"method": "r²SCAN", "program": "dft", "energy_above_hull_meV_per_atom": 18, "magnetic_order": "none"}, "notes_on_the_results": {"notes": ["The crystal has no gap in r²SCAN, and a separate run found one of 0.48 eV in HSE06. Band gap in HSE06, with spin–orbit coupling: 0.52 eV, against 0.48 eV without it. With it the least direct gap is 1.37 eV.", "Where the gap without exact exchange is narrow or closed, as it is here, HSE06's electronic permittivity can be far off.", "Spin–orbit coupling may invert the bands, and these values, which leave it out, could then be far off."]}, "run_times": {"this_property": ["HSE06 single point (12 atoms, 36 k-points): 22 s on 16 vCPUs (Intel Xeon).", "HSE06 DFPT permittivity and Born charges with their ground state (12 atoms, 36 k-points, further k-points of its own for the field's response): 6.0 min on 32 vCPUs (Intel Xeon).", "Together these used 3.3 vCPU-hours."]}}